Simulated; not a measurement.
{"step": "Cu(Me-amd)* → Cu(CH3NC(CH2)NCH3)* + H*", "abbreviations": {"Me-amd": "N,N'-dimethylacetamidinate, C4H9N2"}, "face": "θ-CuAl₂(101)", "about": "Part of a network of reactions for the thermal atomic layer deposition of CuAl2 on itself. The slab was cut from the crystal at rev-vdW-DF2's lattice (a = 6.044, c = 4.870 Å), and is 6.3 Å thick, with its lowest 42% of atoms held and Al and Cu outermost. In rev-vdW-DF2 its surface energy is 20% above that of the lowest face that was tried, (001), at chemical potentials midway between those of the film's equilibria with its two neighbouring solids. In rev-vdW-DF2's tests of this slab with Cl, CO and an adatom, a finer k-mesh than the energies' moved an energy of adsorption by up to 0.03 eV (2.5%), a wider cell (where the site was the same) by 0.01 eV (1.1%), and more held layers by 0.11 eV (10.4%), where the percentages are of those energies' mean size. By rev-vdW-DF2's static energies this ending would take up more Al even at the film's Al-poor limit, so a lone fragment here binds to a face that would probably be partly covered. The film is taken to be this form of the crystal, though it may grow in another, or be amorphous.", "method": "Plane-wave PAW DFT in our DFT code. rev-vdW-DF2 made the structures and vibrations, from starts that learned potentials proposed, and r²SCAN+rVV10, optB88-vdW and RPBE are single points on those structures. optB88-vdW is close kin to rev-vdW-DF2, so their agreement shows little, and RPBE has no dispersion, so it binds large fragments too weakly. A star marks what is adsorbed. Each fragment is alone in its cell on a clean face, where a film that grows is crowded and rough. Energies are electronic, with no zero-point energy unless they say so. The slab is Al48Cu24, with its lowest 30 atoms held, in a cell of 1.41 nm² by 25 Å, with a dipole correction. Its k-mesh is 2×2 shifted for structures and 3×3 shifted for energies, which are extrapolated from a Gaussian smearing of 0.2 eV. Each energy had a search for lower electronic states. rev-vdW-DF2's also tested for a magnet, and the other methods have spin only where it found one. Wavenumbers are with the slab held still, so by the reduced mass the stretch of a bond to one of its atoms is too low, by up to about half where that atom is much the lighter. Reactants and products are each at their lowest found, and apart, from runs that aren't among those timed here. For a metal complex that any cycle doses, a whole silane, H2, O2, O3 and N2O, that is only among the forms in which it lands from the gas. Free molecules and solids were relaxed in rev-vdW-DF2 too, in cells and meshes of their own, and each method has one cutoff for them and the slab. Atoms count as bonded within 1.22 times the sum of their covalent radii plus 0.1 Å, and hollows of different stacking aren't told apart.", "search": "The learned potential PET-MAD began 18 scans and 40 guesses with the bonds half made, and refined the lowest, which it also tried at 24 other places. Another learned potential climbed from 32 copies of the lowest tops. DFT tried 3 of the lowest paths, and a lower one may exist. Moves between sites and conformers are taken to be faster than the step. One calculator jumped between all these structures, which is the likely cause of any warning on its trajectory's energy.", "known_errors": ["Against 15 barriers of small molecules on Ru, Rh, Ir and NiAl, derived from measurements (three are those of functionals that match molecular beams, one of them RPBE), the mean absolute error was 0.41 eV (46% of the mean size) in rev-vdW-DF2, 0.50 (55%) in r²SCAN+rVV10, 0.35 (39%) in optB88-vdW and 0.16 (18%) in RPBE. On average rev-vdW-DF2 put the 7 from the gas 0.56 eV (77%) too low, the 5 splittings on the surface 0.29 eV (31%) too low and the 3 recombinations 0.28 eV (22%) too high. In rev-vdW-DF2, 29 differences between them of over 0.2 eV (0.87 on average) were 58% off, and 86% had the right sign. So rev-vdW-DF2 missed our pass mark (0.2 eV and 25%, with differences under 50% off and 85% right in sign). RPBE met it. Trends between faces are barely tested. No measured case had a halogen, a precursor or a large ligand, or was on Mo or a silicide.", "In all 26 whole reactions that were checked against tabulated enthalpies (of metal halides, carbonyls and RuO₄), all four methods put the way from the gaseous precursor to the film too far uphill, by a mean 1.6 to 1.9 eV a molecule (47% to 57% of the mean size). Their spread doesn't show this error, and how it's shared among the steps is unknown.", "A random 162 steps were searched again on PET-MAD alone, about three times as hard and from another seed. In rev-vdW-DF2 its top was over 0.1 eV lower (about 14% of a typical barrier) in 24, and that much higher in 11. Only 10 of the lower ones were converged saddles that lead to the products, and those were at most 0.5 eV lower.", "As a test of the program alone, VASP made r²SCAN+rVV10 single points on the same structures for 1099 steps of smaller fragments without spin. Its barriers differed from our DFT code's by a mean 0.004 eV (0.6% of their mean size), and by at most 0.03."], "outcome": "The top is a saddle that was converged on DFT's forces, with a negative curvature along its mode. DFT relaxations from its two sides gave the structures before and after it. Those could stop at 0.05 eV/Å, so either may be a shelf and no true minimum.", "top_above_the_reactants_eV": {"rev-vdW-DF2": 1.43, "r²SCAN+rVV10": 1.56, "optB88-vdW": 1.43, "RPBE": 1.77, "range": "0.34 eV, 22% of their mean size (0.13 eV without RPBE)"}, "top_above_the_free_molecule_eV": {"rev-vdW-DF2": -3.34, "r²SCAN+rVV10": -3.9, "optB88-vdW": -3.34, "RPBE": -1.64, "range": "2.26 eV, 74% of their mean size (0.56 eV without RPBE)", "signs": "agree"}, "reaction_energy_eV": {"rev-vdW-DF2": 0.66, "r²SCAN+rVV10": 0.71, "optB88-vdW": 0.63, "RPBE": 0.91, "range": "0.28 eV, 38% of their mean size (0.08 eV without RPBE)", "signs": "agree"}, "rates": {"about": "By transition-state theory, at kT/h over the highest in free energy of the top and the two sides, with no tunnelling, diffusion or count of equivalent paths. Where two fragments meet, a constant is per site, and is to be multiplied by both coverages. The adsorbate's atoms vibrate harmonically on a rigid slab, with imaginary modes and those under 50 cm⁻¹ raised to that, which understates the entropy of what is loosely bound.", "°C": [200, 300, 400], "forward": {"rev-vdW-DF2_zero_point_change_to_the_top_eV": -0.19, "rev-vdW-DF2_prefactor_over_the_top_at_300_°C_per_s": "2.1e+11", "log10_rate_constant_per_s": {"rev-vdW-DF2": [-1.8, 0.5, 2.1], "r²SCAN+rVV10": [-3.3, -0.7, 1.1], "optB88-vdW": [-1.8, 0.5, 2.1], "RPBE": [-5.5, -2.5, -0.4], "range": [3.7, 3.0, 2.5], "range_without_RPBE": [1.5, 1.2, 1.0]}}, "backward": {"rev-vdW-DF2_zero_point_change_to_the_top_eV": -0.08, "rev-vdW-DF2_prefactor_over_the_top_at_300_°C_per_s": "7.9e+12", "log10_rate_constant_per_s": {"rev-vdW-DF2": [5.4, 6.8, 7.8], "r²SCAN+rVV10": [4.5, 6.0, 7.1], "optB88-vdW": [5.1, 6.5, 7.5], "RPBE": [4.5, 6.0, 7.1], "range": [0.9, 0.8, 0.7], "range_without_RPBE": [0.9, 0.8, 0.7]}}, "from_the_gas": {"about": "Of an ideal gas that is trapped at every collision, and then either leaves or takes this step, on 15 sites a nm².", "collisions_per_site_and_s_at_10_Pa": [6600.0, 6000.0, 5600.0], "log10_chance_per_collision": {"rev-vdW-DF2": [0.0, 0.0, 0.0], "r²SCAN+rVV10": [0.0, 0.0, 0.0], "optB88-vdW": [0.0, 0.0, 0.0], "RPBE": [0.0, 0.0, 0.0], "range": [0.0, 0.0, 0.0], "range_without_RPBE": [0.0, 0.0, 0.0]}}}, "in_rev-vdW-DF2": {"apart": {"Cu(Me-amd)*": "Cu to 5 Al and 1 Cu; N to 1 Al", "Cu(CH3NC(CH2)NCH3)*": "Cu to 5 Al and 1 Cu; N to 1 Al; N to 1 Al and 1 Cu", "H*": "H to 1 Al and 1 Cu"}, "along_the_path": {"before": {"eV_against_the_top_on_the_structures_mesh": -1.44, "parting_C8–H11_Å": 1.1, "bonded": "Cu to 5 Al and 1 Cu; N to 1 Al"}, "top": {"eV_against_the_top_on_the_structures_mesh": 0.0, "parting_C8–H11_Å": 1.75, "bonded": "Cu to 5 Al and 1 Cu; N to 1 Al and 1 Cu; H to 1 Al; N to 1 Al"}, "after": {"eV_against_the_top_on_the_structures_mesh": -0.77, "parting_C8–H11_Å": 5.11, "bonded": "Cu to 5 Al and 1 Cu; N to 1 Al and 1 Cu; H to 1 Al and 1 Cu; N to 1 Al"}}, "at_the_top": {"bonds_to_the_slab_Å": {"Cu1–Al(s)": [2.45, 2.54, 2.55, 2.57, 2.59], "Cu1–Cu(s)": [2.65], "N6–Al(s)": [1.96], "N6–Cu(s)": [2.19], "H11–Al(s)": [1.79], "N12–Al(s)": [2.06]}, "own_bonds_Å": {"C2–N6": 1.47, "N6–C7": 1.38, "C7–C8": 1.39, "Cu1–N12": 2.12, "C7–N12": 1.41, "N12–C13": 1.48}, "bader_charge_e": -2.48, "bader_charges_e": {"Cu1": -0.84, "C2": 0.31, "N6": -1.34, "C7": 0.74, "C8": -0.07, "N12": -1.27, "C13": 0.29}, "work_function_eV": {"clean": 4.6, "with_it": 4.05}, "d_band_centre_of_the_bonded_atoms_when_clean_eV": -3.3, "largest_move_of_a_slab_atom_Å": 0.33, "wavenumbers_cm-1": "795i 96 113 128 130 146 168 203 225 245 253 256 319 335 360 430 508 533 593 632 737 839 863 928 971 1001 1086 1093 1096 1133 1153 1285 1354 1398 1407 1425 1427 1445 1454 1497 2909 2911 2978 2980 2989 3020 3104 3185", "structure_Å": "Cu1 0.00 0.00 0.41; C2 -2.37 -3.68 2.06; H3 -2.08 -4.74 2.08; H4 -3.32 -3.61 1.51; H5 -2.53 -3.32 3.09; N6 -1.38 -2.83 1.37; C7 -0.16 -2.69 2.02; C8 0.32 -3.66 2.89; H9 -0.36 -4.39 3.32; H10 1.25 -3.52 3.42; H11 0.88 -4.73 1.62; N12 0.68 -1.67 1.52; C13 1.69 -1.24 2.52; H14 2.48 -1.99 2.67; H15 2.17 -0.32 2.17; H16 1.20 -1.04 3.49; Al(s) 0.49 0.28 -1.97; Al(s) -1.62 1.74 -0.52; Al(s) 1.38 -2.05 -0.38; Cu(s) 2.53 0.27 -0.35; Al(s) 1.10 2.29 0.02; Al(s) -1.99 -1.54 0.04; Cu(s) -0.71 -3.80 -0.48; Al(s) 1.06 -5.49 0.01"}}, "run_times": ["a search for a fragment's poses with the learned potential PET-MAD (88 atoms): 1,126 s on 16 vCPUs (Intel Xeon).", "a search for a step's saddles with the learned potential PET-MAD (88 atoms): 502 s on 16 vCPUs (AMD EPYC).", "rev-vdW-DF2 search for a saddle and its ends in our DFT code, with the learned potential PET-MAD choosing the steps (88 atoms): 960 s on 16 vCPUs (AMD EPYC).", "rev-vdW-DF2 relaxation of a slab in our DFT code (72 atoms): 53 s on 16 vCPUs (Intel Xeon).", "rev-vdW-DF2 single point on a slab in our DFT code, with a search for lower electronic states, 3 runs (72 to 88 atoms): 18 to 295 s each on 16 vCPUs (AMD EPYC, Intel Xeon).", "r²SCAN+rVV10 single point on a slab in our DFT code, with a search for lower electronic states, 2 runs (72 to 88 atoms): 264 to 322 s each on 16 vCPUs (Intel Xeon).", "optB88-vdW single point on a slab in our DFT code, with a search for lower electronic states, 2 runs (72 to 88 atoms): 32 to 87 s each on 16 vCPUs (Intel Xeon).", "RPBE single point on a slab in our DFT code, with a search for lower electronic states, 2 runs (72 to 88 atoms): 27 to 54 s each on 16 vCPUs (AMD EPYC).", "searches for saddles and their ends with a learned potential, and not DFT (88 atoms): 34 s on one shared H100.", "rev-vdW-DF2 force constants of an adsorbate by finite differences in our DFT code, 3 runs (88 atoms): 866 to 1,343 s each on 16 vCPUs (Intel Xeon)."]}